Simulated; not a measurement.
{"formula": "La2Bi2Ti3O12", "space_group": "I4/mmm", "property": "effective masses", "method": {"name": "r²SCAN without spin–orbit coupling or phonons, as the bare bands' conductivity masses, averaged over each edge's carriers at 300 K", "program": "The DFT code and BoltzTraP2 26.3.1", "known_error": "In our tests against HSE06 with spin–orbit coupling, r²SCAN's mean masses were 8% off for the electrons of 12 semiconductors and 13% off for the holes of nine, which were mostly too light."}, "notes": ["A carrier's mass is the harmonic mean over directions.", "The distance to the next band is the least at one k-point, among the states within 0.1 eV of the edge.", "Spin–orbit coupling on its heavy atoms can change the masses markedly.", "Values are capped at 50 mₑ. A heavier mass is only rough, and the interpolation's noise can make it far too light.", "Coordinates of k are in the reciprocal axes of the conventional cell."], "caution": "Some of these results are doubtful; see the notes after them.", "values": {"electron_mass_mₑ": 0.65, "electron_masses_by_direction_mₑ": {"in the ab plane": 0.44, "along c": "over 50"}, "electron_density_of_states_mass_mₑ": 1.1, "effective_density_of_conduction_states_at_300_K_per_cm3": 2.8e+19, "conduction_bottom_at": "Γ", "distance_to_the_next_conduction_band_eV": 0.26, "hole_mass_mₑ": 2.0, "hole_masses_by_direction_mₑ": {"in the ab plane": 1.4, "along c": "over 50"}, "hole_density_of_states_mass_mₑ": 3.1, "effective_density_of_valence_states_at_300_K_per_cm3": 1.4e+20, "valence_top_at": "zone-boundary point k = (0.5, 0.5, 0)", "distance_to_the_next_valence_band_eV": 0.0}, "structure": {"cell": {"a": 3.824, "c": 32.897}, "sites": [["La", "4e", 0, 0, 0.4342], ["Bi", "4e", 0, 0, 0.2883], ["Ti", "2a", 0, 0, 0], ["Ti", "4e", 0, 0, 0.1293], ["O", "4c", 0, 0.5, 0], ["O", "4d", 0, 0.5, 0.25], ["O", "4e", 0, 0, 0.0588], ["O", "4e", 0, 0, 0.183], ["O", "8g", 0, 0.5, 0.1164]], "relaxed_in": "r²SCAN", "starting_structure": "a calculated one from the Materials Project"}, "ground_state": {"method": "r²SCAN", "program": "dft", "energy_above_hull_meV_per_atom": 2, "magnetic_order": "none"}, "notes_on_the_results": {"notes": ["Electrons, whose edge lies at Γ: 0.44 mₑ in the ab plane and over 69000 along c, with a harmonic mean of 0.65. Their density-of-states mass, with all bands and valleys, is 1.07 mₑ. At the edge's own wavevector, the next band lies 0.29 eV higher. Among the states within 0.1 eV of the edge, that vertical distance falls to about 0.26 eV.", "Holes, whose edge lies at the zone-boundary point k = (0.5, 0.5, 0): 1.37 mₑ in the ab plane and 51 along c, with a harmonic mean of 2.02. Their density-of-states mass, with all bands and valleys, is 3.08 mₑ. At the edge's own wavevector, the next band lies 0.08 eV lower. Among the states within 0.1 eV of the edge, that vertical distance falls to zero.", "HSE06 puts the valence top at zone-boundary point k = (0.5, 0, 0.5), so the holes' masses may differ from these.", "With spin–orbit coupling the conduction bottom is at a point near k = (0, 0, 0.57), so the electrons' masses may differ from these.", "The remaining notes are on the crystal's structure and ground state.", "Without spin–orbit coupling, a wide gap in r²SCAN of an oxide of Bi is typically within about 10% of the measured edge of absorption."]}, "run_times": {"this_property": ["r²SCAN single point with band energies, 3 runs (19 atoms, 49 k-points): from 10 s (bands at 2 k-points) to 16 s (bands at 35 k-points) on 4 vCPUs (AMD EPYC), summing to 41 s.", "r²SCAN single point with band energies, 4 runs (19 atoms, 49 k-points): from 26 s to 40 s (both of those: bands at 320 k-points) on 16 vCPUs (AMD EPYC), summing to 2.1 min.", "BoltzTraP2, band interpolation and Boltzmann transport (19 atoms, 8 bands, 453 irreducible k-points): 14 s on 4 vCPUs (AMD EPYC).", "Together these used 37 vCPU-minutes."]}}